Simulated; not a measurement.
{"formula": "CuAlO2", "space_group": "R-3m", "property": "relaxed structure and ground state", "method": {"name": "RPBE", "program": "dft", "in_general": "The crystal is relaxed with density functional theory in a plane-wave PAW code, using RPBE, a GGA functional, with spin. DFT starts from a learned potential's guess (PET-MAD or PET-OMat) where that lies near the starting structure, and from the starting structure too where the guess goes far. A few collinear magnetic orders are tried wherever a moment survives, and the relaxation keeps the starting symmetry unless such an order lowers it. All this is at 0 K, for perfectly ordered crystals, without zero-point energy, spin–orbit coupling, a Hubbard U or long-range dispersion forces."}, "structure": {"cell": {"a": 2.91, "c": 17.247}, "sites": [["Cu", "3a", 0, 0, 0], ["Al", "3b", 0, 0, 0.5], ["O", "6c", 0, 0, 0.1102]], "relaxed_in": "RPBE", "starting_structure": "a calculated one from the Materials Project", "before_relaxation": {"space_group": "R-3m", "cell": {"a": 2.842, "c": 16.943}, "sites": [["Cu", "3a", 0, 0, 0], ["Al", "3b", 0, 0, 0.5], ["O", "6c", 0, 0, 0.1099]]}}, "values": {"volume_Å3_per_atom": 10.54, "density_g_per_cm3": 4.83, "formation_energy_eV_per_atom": -1.894, "band_gap_eV": 1.69, "least_direct_gap_eV": 2.62, "magnetic_order": "none"}, "notes_on_the_results": {"notes": ["Relaxed CuAlO₂: space group R-3m, 4 atoms in the primitive cell, 10.54 Å³ per atom, 4.83 g/cm³", "Neighbours: Cu has 2 O at 1.90 Å (180° apart) and 6 Cu at 2.91 Å. Al has 6 O at 1.94 Å [AlO₆ octahedron, angles 83 to 97°]. O has 1 Cu at 1.90 Å and 3 Al at 1.94 Å. The shortest Al–Al distance is 2.91 Å and Cu–Al 3.33 Å.", "Formation energy: −1.894 eV per atom, from fcc Cu (space group Fm-3m), fcc Al (space group Fm-3m) and O₂ molecules.", "Magnetism: no moments survive from a start with parallel spins.", "Band gap (RPBE): 1.69 eV, indirect, from a point near k = (0.14, 0.43, 1) to Γ. The least direct gap is 2.62 eV, at Γ. Here k is in the reciprocal axes of the conventional cell."]}, "run_times": {"this_calculation": ["RPBE single point, 2 runs (4 atoms): 3 s (256 k-points, spin-polarised) and 7 s (1,323 k-points) on 4 vCPUs (AMD EPYC).", "RPBE relaxation (4 atoms, 256 k-points, 6 steps): 4 s on 4 vCPUs (AMD EPYC).", "RPBE single point with band energies, 3 runs (4 atoms, 256 k-points): from 4 s (bands at 155 k-points) to 6 s (bands at 34 k-points) on 4 vCPUs, summing to 14 s.", "Together these used 1.9 vCPU-minutes."]}}